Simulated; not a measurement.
{"formula": "NbVC2", "space_group": "R-3m", "property": "Bader charges", "method": {"name": "r²SCAN, with Bader's analysis of the density", "program": "our DFT code", "known_error": "In our tests on over 100 crystals, our DFT code's and VASP's mean charges of an element differed by 0.01 e in the median, and by about 0.3 e at most, in perchlorates, where our DFT code's match a calculation with all the electrons."}, "notes": ["A Bader charge is not an oxidation state: in a salt it's usually smaller, and in an alloy it also counts how the atoms share the space.", "Our own script averages the atoms' charges, and gives any maximum of the density on a bond between two like atoms of a non-metal or metalloid to those atoms.", "Electrons between the atoms, as in an electride, count as an atom's unless the density has a maximum there."], "caution": "The crystal's structure or ground state is in some doubt; see the notes after the results.", "values": {"mean_charges_e": {"Nb": 1.86, "V": 1.6, "C": -1.73}, "mean_basin_volumes_Å3": {"Nb": 10.4, "V": 7.8, "C": 11.2}}, "structure": {"cell": {"a": 3.071, "c": 14.882}, "sites": [["Nb", "3a", 0, 0, 0], ["V", "3b", 0, 0, 0.5], ["C", "6c", 0, 0, 0.2451]], "relaxed_in": "r²SCAN", "starting_structure": "a calculated one from the Alexandria database"}, "ground_state": {"method": "r²SCAN", "program": "our DFT code", "energy_above_hull_meV_per_atom": 84, "magnetic_order": "antiferromagnetic", "kind_of_order_is_decided_in_this_method": false}, "notes_on_the_results": {"notes": ["The remaining notes are on the crystal's structure and ground state.", "The magnetic order is undecided, since the lowest states are too close to rank with confidence. DFT often gives a metal weak moments that the real one lacks, so this one's may not be real."]}, "run_times": {"this_property": ["Our DFT code, r²SCAN single point with Bader charges (8 atoms, 2,662 k-points, spin-polarised): 52 s on 16 vCPUs (AMD EPYC)."]}}